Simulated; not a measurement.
{"formula": "Mn2AlO4", "space_group": "Pnma", "property": "orbital make-up of the electronic states", "method": {"name": "r²SCAN+U (U = 1.7 eV on Mn), with Löwdin's projections of the states", "program": "our DFT code", "known_error": "In our tests on eleven compounds of Cr to Ni, VASP's U, which acts on other orbitals than our DFT code's, gave the d states 1 to 9 points more of the valence edge, in one made the lowest empty state another band's, and moved the d states' centre up by up to 0.4 eV and the anion's p down by up to 0.6 in the five where those were compared, while another choice of orbitals often changes a share by 10 to 60% of itself."}, "notes": ["Our DFT code projects the states on free atoms' orbitals, made orthogonal by Löwdin's method, and our own script averages over energy, so counts and shares are approximate.", "A shell's centre is the mean energy of the middle 80% of its filled states, over all its element's atoms, and its marks are the means around their 10% and 90% points. Its count includes its share of the bonds, so a formally empty shell has one too.", "What a shell has below the lowest energy that is counted, as in the 2s bands of N, O and F, is left out, so its count can be short.", "Energies are from the valence-band top, and states are counted down to −12 eV. A shell may have gaps between its marks, so its centre is a mean and needn't be a level. Weight in a distant band can pull a mark far out, and the centre too.", "The U lowers the filled states of the shell that it acts on and raises the empty ones, so these figures depend on its size.", "The shares of the highest filled and the lowest empty state are means over any states that are degenerate with them. Those within 0.3 eV can differ, since a flatter band nearby can outweigh that state.", "The rest of the states lies in shells that aren't named, such as most elements' outer s, or in no orbital, as between the atoms. Most metals' empty p shells aren't projected on, so their neighbours' counts and shares take in part of that weight.", "The remaining notes are on the crystal's structure and ground state.", "In our tests on oxides, the gap in r²SCAN with a U missed measured ones by 0.5 eV on average, and was about as often too wide as too narrow.", "r²SCAN+U can choose the wrong magnetic order, or give one to a crystal that really has none."], "caution": "The crystal's structure or ground state is in some doubt; see the notes after the results.", "values": {"filled_shells": {"Mn 3d": {"electrons_per_atom": 5.0, "centre_eV": -3.3, "lower_mark_eV": -5.9, "upper_mark_eV": -0.8}, "Al 3p": {"electrons_per_atom": 0.7, "centre_eV": -5.11, "lower_mark_eV": -6.5, "upper_mark_eV": -2.6}, "O 2p": {"electrons_per_atom": 5.2, "centre_eV": -4.11, "lower_mark_eV": -6.2, "upper_mark_eV": -1.9}}, "shares_within_0.3_eV_of_the_valence_band_top_percent": {"Mn 3d": 49, "O 2p": 46, "Al 3p": 1, "the rest": 4}, "shares_within_0.3_eV_of_the_conduction_band_bottom_percent": {"Mn 3d": 52, "O 2p": 36, "Al 3p": 3, "the rest": 8}, "shares_of_the_highest_filled_state_percent": {"Mn 3d": 50, "O 2p": 45, "Al 3p": 1, "the rest": 4}, "shares_of_the_lowest_empty_state_percent": {"Mn 3d": 54, "O 2p": 31, "Al 3p": 4, "the rest": 11}}, "structure": {"cell": {"a": 10.249, "b": 6.226, "c": 4.915}, "sites": [["Mn", "4a", 0, 0, 0], ["Mn", "4c", 0.2213, 0.25, 0.4653], ["Al", "4c", 0.4106, 0.25, 0.9195], ["O", "4c", 0.0651, 0.25, 0.7572], ["O", "4c", 0.407, 0.25, 0.268], ["O", "8d", 0.1491, 0.5204, 0.2448]], "relaxed_in": "r²SCAN+U (U = 1.7 eV on Mn)", "starting_structure": "a calculated one from the Materials Project"}, "ground_state": {"method": "r²SCAN+U", "program": "our DFT code", "energy_above_hull_meV_per_atom": 95, "magnetic_order": "antiferromagnetic"}, "notes_on_the_results": {"notes": ["The remaining notes are on the crystal's structure and ground state.", "Another structure of this formula, one built by analogy in space group Imma, lies 74 meV per atom below the crystal.", "The electrons with a U may settle in several states, and this is the lowest that a search found in this cell."]}, "run_times": {"this_property": ["Our DFT code, r²SCAN+U single point with density of states (28 atoms, 90 k-points, 594-point k-mesh for the density of states, spin-polarised): 98 s on 16 vCPUs (AMD EPYC)."]}}